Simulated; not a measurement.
{"formula": "CuSCN", "space_group": "P6_3mc", "property": "point defect", "of": {"defect": "F on S's site"}, "method": {"name": "DD-RSH-CAM supercell at one k-point, with the atoms held where r²SCAN left them after a search in PBEsol, and corrected for its size", "program": "VASP 6.6.1, with our DFT code for the band gap and the permittivities, and pydefect 0.10.1 for the correction", "known_error": "Seventeen donors' levels were 0.19 eV from measured ones on average, but the six deeper than 0.1 eV were 0.4 off and the worst 1.7."}, "notes": ["Charges from +1 to −1 were calculated, in a supercell of 56 atoms whose images lie 10.0 Å apart. There, at one mean-value k-point, away from Γ, VASP relaxed eleven defect structures with PBEsol, and then, with r²SCAN, the best at each charge that the defect held. A relaxation stops, often at its first step in the second functional, once it is predicted to gain under 4 meV more in the first or 8 meV in the second, and that gain is counted. One that runs out of steps may have up to 50 meV left. The size correction (after Kumagai and Oba) uses a static permittivity of 4.8 to 6.4 by axis.", "Only the nearest neighbours are listed, so longer bonds may be left out.", "The remaining notes are on the crystal's structure and ground state.", "r²SCAN puts Cu's and Ag's filled d levels too high, so such a compound's gap is typically 0.6 to 1.1 eV too narrow, and can close."], "caution": "Some of these results are doubtful; see the notes after them.", "values": {"host_band_gap_eV": 4.5, "stable_charges": [0, -1], "further_charges_may_be_stable": true, "transition_levels": [{"charges": "0/-1", "above_valence_band_eV": 2.89, "below_conduction_band_eV": 1.61}]}, "structure": {"cell": {"a": 3.789, "c": 10.915}, "sites": [["Cu", "2b", "1/3", "2/3", 0], ["C", "2b", "1/3", "2/3", 0.2793], ["N", "2b", "1/3", "2/3", 0.1726], ["S", "2b", "1/3", "2/3", 0.4315]], "relaxed_in": "r²SCAN", "starting_structure": "a calculated one from the Materials Project"}, "ground_state": {"method": "r²SCAN", "program": "our DFT code", "energy_above_hull_meV_per_atom": 286, "magnetic_order": "none"}, "notes_on_the_results": {"notes": ["VASP then ran DD-RSH-CAM on three of the defect's structures and on the perfect cell, with the atoms held. Those are the states that were stable in r²SCAN or might become so, and the hybrid hasn't tested any other charge. The valence-band top is the perfect cell's highest level, moved by r²SCAN's step from its k-point to the true top, and the gap of 4.5 eV is DD-RSH-CAM's by our DFT code. DD-RSH-CAM's share of exact exchange falls from 100% at short range to 22% at long range, which is the inverse of the crystal's electronic permittivity, and is half way between at 0.4 Å. In our tests DD-RSH-CAM gives Cu₂O its measured gap, but makes those of CuCl, CuBr and CuI 0.5 to 0.8 eV too wide.", "As the Fermi level rises through the gap, the defect's charge goes from 0 to −1. (0/−1) lies 2.89 eV above the valence-band top and 1.61 eV below the conduction-band bottom. No positive state was found to be stable in the gap (but no starting structure put a second hole into the first one's distortion).", "Counting from the valence-band top, the study from r²SCAN's energies, in HSE06's gap of 3.2 eV, has (0/−1) at 1.22 eV. That puts (0/−1) 1.98 eV below HSE06's conduction-band bottom. That study's energy at a charge of 0 isn't plain r²SCAN's, whose self-interaction tends to spread a carrier. The trapped hole's energy is taken from its orbital, as calculated in the same structure without that carrier.", "At a charge of 0, with one unpaired electron and 85% of the atoms' spin on one Cu, it has 3 Cu at 1.94 to 2.24 Å, where S had 1 C at 1.66 Å and 3 Cu at 2.31 Å (of which 1 C is now 2.66 Å away), and lies 0.9 Å off the site, and one Cu atom has moved 0.9 Å towards the defect's site. At a charge of −1, it has 3 Cu at 1.99 to 2.48 Å, where S had 1 C at 1.66 Å and 3 Cu at 2.31 Å (of which 1 C is now 2.73 Å away), and lies 1.1 Å off the site, and one C atom has moved 0.9 Å off its site.", "At a charge of 0, DD-RSH-CAM leaves a force of 1.4 eV/Å, net of any in the perfect cell, on an atom, so that state might gain up to some tenths of an eV by relaxing. With self-interaction taken out, the study in r²SCAN traps a hole 1.22 eV from the valence-band top, at a charge of 0. Methods can differ by half an eV or more on such a carrier, even on one structure."]}, "run_times": {"this_property": ["Our DFT code, r²SCAN DFPT permittivity and Born charges with their ground state (8 atoms, 147 k-points, further k-points of its own for the field's response): 54 s on 4 vCPUs (Intel Xeon Platinum 8488C).", "Our DFT code, RPA@r²SCAN dielectric matrix at one q-point with its ground state (8 atoms, 4 k-points, 1,218 empty bands, 150 eV screening cutoff): 10 s on 16 vCPUs (Intel Xeon).", "Our DFT code, DD-RSH-CAM single point (8 atoms, 108 k-points): 21 s on 16 vCPUs (Intel Xeon).", "Our DFT code, DD-RSH-CAM's screened stand-in single point with band energies (8 atoms, 108 k-points, bands at 2 k-points): 49 s on 16 vCPUs (AMD EPYC).", "Our DFT code, r²SCAN single point (8 atoms, 108 k-points): 6 s on 4 vCPUs (Intel Xeon 6975P-C).", "Our DFT code, HSE06 single point with band energies (8 atoms, 108 k-points, bands at 2 k-points): 28 s on 16 vCPUs (AMD EPYC).", "Our DFT code, r²SCAN single point with band energies (8 atoms, 192 k-points, bands at 4 k-points): 6 s on 4 vCPUs (Intel Xeon 6975P-C).", "Our DFT code, r²SCAN DFPT Γ-point phonons, permittivity and Born charges with their ground state (8 atoms, 147 k-points, further k-points of its own for the field's response): 1.9 min on 4 vCPUs (Intel Xeon Platinum 8259CL).", "pydefect, finite-size charge corrections, 14 runs: 2 to 4 s each on 4 vCPUs, summing to 34 s.", "Its runs, timed or not, include those on the perfect crystal, and the semilocal search for the defect's structures."]}}